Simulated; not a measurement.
{"step": "CHCC* → CH* + C2*", "face": "θ-CuAl₂(001)", "about": "Part of a network of reactions for the thermal atomic layer deposition of CuAl2 on itself. The slab was cut from the crystal at rev-vdW-DF2's lattice (a = 6.044, c = 4.870 Å), and is 7.1 Å thick, with its lowest 55% of atoms held and Al outermost. In rev-vdW-DF2 it had the lowest surface energy of 29 endings of 9 low-index faces that aren't polar, each in its smallest cell, at chemical potentials midway between those of the film's equilibria with its two neighbouring solids. In rev-vdW-DF2's tests of this slab with Cl, CO and an adatom, a finer k-mesh than the energies' moved an energy of adsorption by up to 0.07 eV (5.8%), a wider cell (where the site was the same) by 0.02 eV (1.8%), and more held layers by 0.10 eV (8.0%), where the percentages are of those energies' mean size. The film is taken to be this form of the crystal, though it may grow in another, or be amorphous.", "method": "Plane-wave PAW DFT in our DFT code. rev-vdW-DF2 made the structures and vibrations, from starts that learned potentials proposed, and r²SCAN+rVV10, optB88-vdW and RPBE are single points on those structures. optB88-vdW is close kin to rev-vdW-DF2, so their agreement shows little, and RPBE has no dispersion, so it binds large fragments too weakly. A star marks what is adsorbed. Each fragment is alone in its cell on a clean face, where a film that grows is crowded and rough. Energies are electronic, with no zero-point energy unless they say so. The slab is Al64Cu24, with its lowest 48 atoms held, in a cell of 1.46 nm² by 22.5 Å, with a dipole correction. Its k-mesh is 3×3 for structures and 3×3 for energies, which are extrapolated from a Gaussian smearing of 0.2 eV. Each energy had a search for lower electronic states. rev-vdW-DF2's also tested for a magnet, and the other methods have spin only where it found one. Wavenumbers are with the slab held still, so by the reduced mass the stretch of a bond to one of its atoms is too low, by up to about half where that atom is much the lighter. Reactants and products are each at their lowest found, and apart, from runs that aren't among those timed here. Atoms count as bonded within 1.22 times the sum of their covalent radii plus 0.1 Å, and hollows of different stacking aren't told apart.", "search": "The learned potential PET-MAD began 18 scans and 40 guesses with the bonds half made, and refined the lowest, which it also tried at 24 other places. Another learned potential climbed from 32 copies of the lowest tops. DFT tried 2 of the lowest paths, and a lower one may exist. Moves between sites and conformers are taken to be faster than the step. One calculator jumped between all these structures, which is the likely cause of any warning on its trajectory's energy.", "known_errors": ["Against 15 barriers of small molecules on Ru, Rh, Ir and NiAl, derived from measurements (three are those of functionals that match molecular beams, one of them RPBE), the mean absolute error was 0.41 eV (46% of the mean size) in rev-vdW-DF2, 0.50 (55%) in r²SCAN+rVV10, 0.35 (39%) in optB88-vdW and 0.16 (18%) in RPBE. On average rev-vdW-DF2 put the 7 from the gas 0.56 eV (77%) too low, the 5 splittings on the surface 0.29 eV (31%) too low and the 3 recombinations 0.28 eV (22%) too high. In rev-vdW-DF2, 29 differences between them of over 0.2 eV (0.87 on average) were 58% off, and 86% had the right sign. So rev-vdW-DF2 missed our pass mark (0.2 eV and 25%, with differences under 50% off and 85% right in sign). RPBE met it. Trends between faces are barely tested. No measured case had a halogen, a precursor or a large ligand, or was on Mo or a silicide.", "A random 162 steps were searched again on PET-MAD alone, about three times as hard and from another seed. In rev-vdW-DF2 its top was over 0.1 eV lower (about 14% of a typical barrier) in 24, and that much higher in 11. Only 10 of the lower ones were converged saddles that lead to the products, and those were at most 0.5 eV lower.", "As a test of the program alone, VASP made r²SCAN+rVV10 single points on the same structures for 1099 steps of smaller fragments without spin. Its barriers differed from our DFT code's by a mean 0.004 eV (0.6% of their mean size), and by at most 0.03."], "outcome": "The top is a saddle that was converged on DFT's forces, with a negative curvature along its mode. DFT relaxations from its two sides gave the structures before and after it. Those could stop at 0.05 eV/Å, so either may be a shelf and no true minimum.", "top_above_the_reactants_eV": {"rev-vdW-DF2": 1.29, "r²SCAN+rVV10": 1.26, "optB88-vdW": 1.36, "RPBE": 1.5, "range": "0.24 eV, 18% of their mean size (0.10 eV without RPBE)"}, "reaction_energy_eV": {"rev-vdW-DF2": -0.11, "r²SCAN+rVV10": -0.08, "optB88-vdW": -0.11, "RPBE": 0.03, "range": "0.14 eV, of values near zero (0.03 eV without RPBE)", "signs": "too near zero to tell"}, "rates": {"about": "By transition-state theory, at kT/h over the highest in free energy of the top and the two sides, with no tunnelling, diffusion or count of equivalent paths. Where two fragments meet, a constant is per site, and is to be multiplied by both coverages. The adsorbate's atoms vibrate harmonically on a rigid slab, with imaginary modes and those under 50 cm⁻¹ raised to that, which understates the entropy of what is loosely bound.", "°C": [200, 300, 400], "forward": {"rev-vdW-DF2_zero_point_change_to_the_top_eV": -0.09, "rev-vdW-DF2_prefactor_over_the_top_at_300_°C_per_s": "5.6e+12", "log10_rate_constant_per_s": {"rev-vdW-DF2": [-0.1, 2.2, 3.8], "r²SCAN+rVV10": [0.2, 2.4, 4.0], "optB88-vdW": [-0.8, 1.6, 3.3], "RPBE": [-2.3, 0.4, 2.2], "range": [2.5, 2.0, 1.8], "range_without_RPBE": [1.0, 0.8, 0.7]}}, "backward": {"rev-vdW-DF2_zero_point_change_to_the_top_eV": -0.02, "rev-vdW-DF2_prefactor_over_the_top_at_300_°C_per_s": "1.1e+13", "log10_rate_constant_per_s": {"rev-vdW-DF2": [-1.7, 1.0, 2.8], "r²SCAN+rVV10": [-1.1, 1.4, 3.2], "optB88-vdW": [-2.4, 0.3, 2.3], "RPBE": [-2.4, 0.3, 2.2], "range": [1.3, 1.1, 1.0], "range_without_RPBE": [1.3, 1.1, 0.9]}}}, "in_rev-vdW-DF2": {"apart": {"CHCC*": "C to 2 Al (×2)", "CH*": "C to 3 Al", "C2*": "C to 2 Al and 1 Cu (×2)"}, "along_the_path": {"before": {"eV_against_the_top_on_the_structures_mesh": -0.9, "parting_C2–C3_Å": 1.51, "bonded": "C to 2 Al and 1 Cu; C to 1 Al and 1 Cu; C to 2 Al"}, "top": {"eV_against_the_top_on_the_structures_mesh": 0.0, "parting_C2–C3_Å": 2.05, "bonded": "C to 2 Al and 1 Cu; C to 1 Al and 1 Cu; C to 3 Al"}, "after": {"eV_against_the_top_on_the_structures_mesh": -0.76, "parting_C2–C3_Å": 3.0, "bonded": "C to 2 Al and 1 Cu (×2); C to 3 Al"}}, "at_the_top": {"bonds_to_the_slab_Å": {"C1–Al(s)": [2.01, 2.04], "C1–Cu(s)": [2.11], "C2–Al(s)": [1.9], "C2–Cu(s)": [2.11], "C3–Al(s)": [1.96, 2.04, 2.21]}, "own_bonds_Å": {"C1–C2": 1.35, "C3–H4": 1.1}, "bader_charge_e": -3.77, "bader_charges_e": {"C1": -1.27, "C2": -0.81, "C3": -1.73, "H4": 0.04}, "work_function_eV": {"clean": 4.06, "with_it": 4.08}, "d_band_centre_of_the_bonded_atoms_when_clean_eV": -3.8, "largest_move_of_a_slab_atom_Å": 0.72, "wavenumbers_cm-1": "294i 262 320 412 427 491 516 560 731 787 1374 2999", "structure_Å": "C1 0.00 0.00 0.86; C2 0.86 -1.04 0.86; C3 0.49 -3.03 1.21; H4 0.35 -3.13 2.29; Cu(s) 0.18 -0.73 -1.11; Al(s) 1.00 1.63 0.14; Al(s) -1.89 0.31 0.24; Al(s) 2.38 -2.12 0.50; Al(s) 1.10 -4.57 0.03; Al(s) -1.08 -2.76 0.05"}}, "notes_on_the_results": {"doubts": ["CHCC* moves an atom of the slab by 0.84 Å, so it doesn't simply lie on the face as that was cut."]}, "run_times": ["a search for a fragment's poses with the learned potential PET-MAD (92 atoms): 325 s on 16 vCPUs (AMD EPYC).", "a search for a step's saddles with the learned potential PET-MAD (92 atoms): 855 s on 16 vCPUs (AMD EPYC).", "rev-vdW-DF2 search for a saddle and its ends in our DFT code, with the learned potential PET-MAD choosing the steps (92 atoms): 1,031 s on 16 vCPUs (AMD EPYC).", "rev-vdW-DF2 relaxation of a slab in our DFT code (88 atoms): 45 s on 16 vCPUs (AMD EPYC).", "rev-vdW-DF2 single point on a slab in our DFT code, with a search for lower electronic states, 3 runs (88 to 92 atoms): 23 to 325 s each on 16 vCPUs (AMD EPYC).", "r²SCAN+rVV10 single point on a slab in our DFT code, with a search for lower electronic states, 2 runs (88 to 92 atoms): 96 to 213 s each on 16 vCPUs (AMD EPYC).", "optB88-vdW single point on a slab in our DFT code, with a search for lower electronic states, 2 runs (88 to 92 atoms): 29 to 71 s each on 16 vCPUs (AMD EPYC).", "RPBE single point on a slab in our DFT code, with a search for lower electronic states, 2 runs (88 to 92 atoms): 28 to 67 s each on 16 vCPUs (AMD EPYC).", "searches for saddles and their ends with a learned potential, and not DFT (92 atoms): 24 s on one shared H100.", "rev-vdW-DF2 force constants of an adsorbate by finite differences in our DFT code (92 atoms): 761 s on 16 vCPUs (AMD EPYC)."]}